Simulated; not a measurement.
{"formula": "Sc6Ge2Se3S", "space_group": "C2/m", "property": "relaxed structure and formation energy", "method": {"name": "r²SCAN", "program": "dft", "known_error": "On compounds other than oxides and halides in our tests, it missed measured formation enthalpies by 0.06 eV per atom and volumes by 1.6% on average. Its competing phases and elements may have used any of our builds. Put on one zero, their energies agreed within 0.13 meV per atom in nine of ten, but about one magnetic run in fifty ended in another state."}, "notes": ["A learned potential took the relaxation's first steps, and DFT finished it. No distortion of lower symmetry was looked for, except any that an order of spins or orbitals brings, so the crystal may be unstable against one.", "The hull is built from a list of measured and predicted phases of these elements, in the same method. Most of those were relaxed by a learned potential and then loosely by DFT, which in a few left the potential's cell as it was.", "In our tests the cohesive energies of 22 transition metals missed by 0.4 eV per atom on average, and a compound carries its elements' errors in proportion.", "The states at the Fermi level are averaged over about 0.1 eV.", "A label such as Sc1 counts that element's sites, in the structure's order.", "The formation energy is relative to hcp Sc (ferromagnetic in r²SCAN, unlike the real metal; the moments lower that metal by about 40 meV per Sc atom), diamond Ge, trigonal Se and orthorhombic S₈.", "Our list of phases has no other structure of this formula, so none was compared."], "values": {"formation_energy_eV_per_atom": -1.631, "energy_above_hull_meV_per_atom": 12, "cohesive_energy_eV_per_atom": 5.17, "band_gap_eV": 0.0, "states_at_fermi_level_per_eV_per_atom": 0.32, "unenhanced_sommerfeld_coefficient_mJ_per_K2_per_mol_of_atoms": 0.75, "density_g_per_cm3": 4.67, "volume_Å3_per_atom": 20.25, "magnetic_order": "none", "dimensions_of_bonding": 3, "is_polar": false, "nearest_neighbours_Å": {"Sc–Ge": 2.64, "Sc–S": 2.66, "Sc–Se": 2.76}, "neighbours": {"Sc1": "2 Ge at 2.66 Å, 1 S at 2.67 Å and 3 Se (2 at 2.77 and 1 at 2.81 Å)", "Sc2": "3 Ge (2 at 2.68 and 1 at 2.70 Å) and 3 Se (1 at 2.76 and 2 at 2.79 Å)", "Sc3": "1 Ge at 2.64 Å, 2 S at 2.66 Å, 3 Se (1 at 2.79 and 2 at 2.80 Å) and 3 Sc at 3.68 Å", "Ge": "6 Sc at 2.64 to 2.70 Å [octahedron]", "Se1 and Se2": "6 Sc at 2.76 to 2.81 Å [SeSc₆ octahedron, angles 87 to 93°]", "S": "6 Sc (4 at 2.66 and 2 at 2.67 Å) [SSc₆ octahedron]"}, "shortest_distances_of_other_pairs_Å": {"Ge–Ge": 3.84}, "lowest_mixture_of_other_formulas": [{"formula": "Sc3GeSe2", "space_group": "Immm", "share_of_atoms": 0.75, "formation_energy_eV_per_atom": -1.603, "structure_is_from": "OQMD"}, {"formula": "Sc3GeS2", "space_group": "Immm", "share_of_atoms": 0.25, "formation_energy_eV_per_atom": -1.76, "structure_is_from": "Alexandria"}], "energy_above_that_mixture_meV_per_atom": 12}, "structure": {"cell": {"a": 16.846, "b": 3.836, "c": 7.746, "beta": 103.88}, "sites": [["Sc", "4i", 0.1633, 0, 0.5926], ["Sc", "4i", 0.1686, 0, 0.0753], ["Sc", "4i", 0.4947, 0, 0.26], ["Ge", "4i", 0.3335, 0, 0.1681], ["Se", "2a", 0, 0, 0], ["Se", "4i", 0.3351, 0, 0.665], ["S", "2c", 0, 0, 0.5]], "relaxed_in": "r²SCAN", "before_relaxation": {"source": "a calculated one from the Alexandria database", "space_group": "C2/m", "cell": {"a": 16.871, "b": 3.845, "c": 7.767, "beta": 103.93}, "sites": [["Sc", "4i", 0.1626, 0, 0.5911], ["Sc", "4i", 0.168, 0, 0.0763], ["Sc", "4i", 0.4952, 0, 0.261], ["Ge", "4i", 0.3332, 0, 0.1677], ["Se", "2a", 0, 0, 0], ["Se", "4i", 0.3347, 0, 0.665], ["S", "2c", 0, 0, 0.5]]}}, "notes_on_the_results": {"notes": ["Through its 3 Se and 1 S, Sc1 shares edges with 5 Sc, and corners with 10 Sc (Sc–S/Se–Sc 87 to 180°). Through its 3 Se, Sc2 shares edges with 3 Sc, and corners with 9 Sc (Sc–Se–Sc 87 to 180°). Through its 3 Se and 2 S, Sc3 shares edges with 8 Sc, and corners with 9 Sc (Sc–S/Se–Sc 87 to 180°). That count leaves out Ge.", "No lower state came from starting with parallel or opposed spins."]}, "run_times": {"relaxation_and_ground_state": ["The learned potential PET-MAD, first guess at the structure, which DFT may not use (12 atoms): 13 s on 4 vCPUs (AMD EPYC).", "r²SCAN single point, 4 runs (12 atoms): from 11 s (135 k-points, light settings) to 19 s (192 k-points, light settings) on 4 vCPUs (AMD EPYC), summing to 59 s.", "r²SCAN single point, 9 runs: from 9 s (12 atoms, 135 k-points, spin-polarised, light settings) to 42 s (24 atoms, 96 k-points, spin-polarised, light settings) on 16 vCPUs (AMD EPYC), summing to 3.5 min.", "r²SCAN relaxation (12 atoms, 160 k-points, 6 steps): 16 s on 16 vCPUs (AMD EPYC).", "r²SCAN single point with band energies (12 atoms, 200 k-points, bands at 282 k-points): 19 s on 16 vCPUs (AMD EPYC).", "Together these used 70 vCPU-minutes."]}}